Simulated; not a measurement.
{"formula": "Hf4AgAu", "space_group": "P4/mmm", "property": "Mössbauer parameters", "of": {"nucleus": "197Au"}, "method": {"name": "r²SCAN", "program": "dft", "known_error": "Those of linear gold(I) were 11 to 38% too small, and those of square-planar gold(III) up to 1.9 mm/s off, most of all where the measured one is near zero."}, "notes": ["Spin–orbit coupling is left out, which can move the gradients at and beside Hf and Au. In our tests it moved some heavy elements' by next to nothing, and Bi's in Bi₂Se₃ by over half.", "The line was fitted to shifts from −1.47 to +2.45 mm/s, so one outside that range may be further off."], "structure": {"cell": {"a": 3.218, "c": 11.811}, "sites": [["Hf", "2g", 0, 0, 0.3389], ["Hf", "2h", 0.5, 0.5, 0.1654], ["Ag", "1a", 0, 0, 0], ["Au", "1d", 0.5, 0.5, 0.5]], "relaxed_in": "r²SCAN", "starting_structure": "a calculated one from the Alexandria database"}, "values": {"sites": {"Au": {"isomer_shift_mm_per_s": null, "quadrupole_splitting_mm_per_s": -2.41, "Vzz_1e21_V_per_m2": -22.7, "asymmetry": 0, "Vzz_axis": "along c"}}}, "ground_state": {"method": "r²SCAN", "program": "dft", "energy_above_hull_meV_per_atom": 0, "magnetic_order": "none"}, "notes_on_the_results": {"notes": ["The parameters are for atoms at rest. Velocities are for the γ ray of 77.3 keV. The splitting has the sign of eQVzz, for the ground level's tabulated quadrupole moment Q of +547 mb (Stone, IAEA, INDC(NDS)-0833, 2021).", "At Au the isomer shift comes out as +5.28 mm/s.", "By Löwdin's projections in the DFT code, Au's d orbitals hold 9.54 electrons, and dxy + dx²−y² − (dxz + dyz)/2 − dz² is 0.00, with z along the axis of Vzz. These counts move charge from anions to cations, so they compare only between sites with like neighbours, and to about 0.03 electron. A positive imbalance makes Vzz more positive, but uneven p orbitals, which aren't counted, often outweigh it.", "The isomer shift is against a source in Pt, from the density at the nucleus by a straight line that is fitted to the measured shifts of 12 sites. It misses those by nearly a fifth of their range, so the shift isn't given as a value."]}, "run_times": {"this_property": ["r²SCAN single point with electric field gradients (6 atoms, 3,240 k-points): 3.2 min on 4 vCPUs (Intel Xeon).", "r²SCAN single point with electric field gradients on a coarser k-mesh as a check (6 atoms, 1,536 k-points): 1.7 min on 4 vCPUs (Intel Xeon).", "r²SCAN single point (6 atoms, 726 k-points): 27 s on 4 vCPUs (AMD EPYC).", "Together these used 21 vCPU-minutes."]}}